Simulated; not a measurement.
{"formula": "Rb4HBr2Cl", "space_group": "P2/m", "property": "refractive index and optical absorption", "method": {"name": "r²SCAN+rVV10 by independent particles, moved to HSE06's gap, without excitons, local fields, phonons or spin–orbit coupling", "program": "dft", "known_error": "In our tests on 54 crystals with direct gaps over 1.2 eV, it missed the refractive index measured below the gap by 3% on average, while Abbe numbers were about a quarter too high, and absorption near the edge was often only half the measured."}, "notes": ["The onsets rest on HSE06's gap, which is too narrow in such halides, and leave out excitons, which lower a real edge and so take back part of that error. In our tests on five, that gap lay from 1.5 eV under the measured edge of absorption to 0.3 above it.", "Coordinates of k are in the reciprocal axes of the conventional cell.", "The remaining notes are on the crystal's structure and ground state.", "The gap in r²SCAN+rVV10 is typically 20 to 30% too narrow, by our tests."], "structure": {"cell": {"a": 8.068, "b": 4.657, "c": 8.094, "beta": 109.32}, "sites": [["Rb", "2m", 0.2473, 0, 0.7692], ["Rb", "2n", 0.2347, 0.5, 0.2268], ["H", "1a", 0, 0, 0], ["Br", "1f", 0, 0.5, 0.5], ["Br", "1g", 0.5, 0, 0.5], ["Cl", "1e", 0.5, 0.5, 0]], "relaxed_in": "r²SCAN+rVV10", "starting_structure": "a calculated one from the Alexandria database"}, "values": {"refractive_index_at_long_wavelengths": 1.59, "electronic_permittivity": 2.53, "refractive_index_at_589_nm": 1.62, "birefringence_at_long_wavelengths": 0.004, "birefringence_at_589_nm": 0.004, "abbe_number": 31, "onset_of_direct_absorption_at_1_per_μm_eV": 4.84, "onset_above_band_gap_eV": 0.16, "onset_of_direct_absorption_at_10_per_μm_eV": 4.99, "direct_absorption_at_589_nm_per_μm": 0, "efficiency_of_an_ideal_solar_cell_0.5_μm_thick_by_direct_absorption_percent": 0.0}, "ground_state": {"method": "r²SCAN+rVV10", "program": "dft", "energy_above_hull_meV_per_atom": 20, "magnetic_order": "none"}, "notes_on_the_results": {"notes": ["Every transition is moved up by 0.65 eV, which makes the least direct gap 4.84 eV, as in HSE06. The band gap in HSE06 is 4.68 eV, and without phonons nothing is absorbed between the two.", "The transition across r²SCAN+rVV10's least direct gap, at the zone-boundary point k = (0, 0, 0.5), is allowed: its Kane energy 2|p|²/m is 1.64 eV, as a mean over polarisations.", "Some polarisation reaches 1 per μm at 4.84 eV, and at 4.97 eV all of them do, a spread of 0.13 eV. The first polarisation lies at 41° from c and the last along b, 90° apart.", "Up to 12 eV, the mean ε₂, smoothed by 0.1 eV, has peaks of 1.5 at 5.2 eV, 2.6 at 7.7 eV, 2.8 at 8.5 eV and 3.4 at 11.0 eV."]}, "run_times": {"this_property": ["HSE06 single point with band energies (8 atoms, 16 k-points, bands at 1 k-point): 14 s on 16 vCPUs (Intel Xeon).", "r²SCAN+rVV10 single point with independent-particle optics (8 atoms, 54 k-points, 79 bands, k·p interpolation between the k-points): 33 s on 4 vCPUs (Intel Xeon).", "r²SCAN+rVV10 single point with independent-particle optics (8 atoms, 54 k-points, 1 k-point for the optics, 24 empty bands): 22 s on 4 vCPUs (Intel Xeon).", "Together these used 7.4 vCPU-minutes."]}}